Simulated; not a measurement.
{"subject": "Ge with Se on 3.12% of the Ge sites (1.4×10²¹ cm⁻³)", "series": ["Dopants on 3.12% of the Ge sites of Ge (1.4×10²¹ cm⁻³)", "Se in Ge"], "host": {"name": "Ge", "space_group": "Fd-3m", "conventional_vectors_ang": {"a": [5.676, 0.0, 0.0], "b": [0.0, 5.676, 0.0], "c": [0.0, 0.0, 5.676]}, "about": "Its lattice was relaxed beforehand in our DFT code, with r²SCAN. Its conduction edge is taken at L, whose valleys hold nearly all of its electrons, though at this lattice most of these methods put the valley at Γ a little lower.", "conduction_edge_at": "L", "valence_edge_at": "Γ"}, "cell": {"about": "One neutral dopant in a periodic cell with the undoped lattice, so the dopants form an ordered array, all of them substitutional, with no pairs, clusters or compensating defects. It doesn't show whether so much can be dissolved, or how much of it would be active in a real sample. In particular, one neutral dopant can't form a negative DX centre by taking another's electron.", "formula": "Ge31Se", "nearest_dopants_apart_ang": 9.8, "vectors_ang": [[-5.676, 5.676, 5.676], [5.676, -5.676, 5.676], [5.676, 5.676, -5.676]]}, "structure": {"method": "r²SCAN in VASP 6.6.1 (our patched build), on a k-mesh of 3×3×3, through Γ, with our own optimiser. PBEsol first relaxed 6 starts with no symmetry in a cell of 64 atoms: the dopant on its site, with its neighbours moved out or in, with a bond broken in either of two ways, and shaken. r²SCAN then relaxed the lowest few there, each with the symmetry that it nearly had, and the best once more with no symmetry and a bond stretched. The lowest, and up to three others that might be lower at this concentration, were then relaxed in this cell. A form with less symmetry is taken only if it's lower by about 0.03 eV. In r²SCAN, a dopant whose valence differs from the replaced atom's began with a moment, and unless one is given lost it, or was lower without it. A hybrid's own relaxation, which wasn't run, might trap a carrier that this leaves free.", "known_error": "The search can miss a lower form for a dopant with two or more spare electrons. ", "site": "Ge site, beside 4 Ge", "point_group": "-43m", "keeps_the_site's_symmetry": true, "dopant's_move_ang": 0.0, "bonds_ang": ["Ge 2.617", "Ge 2.617", "Ge 2.617", "Ge 2.617"], "the_replaced_atom's_bonds_ang": ["Ge 2.458", "Ge 2.458", "Ge 2.458", "Ge 2.458"], "atoms_near_the_dopant_ang": ["Se 0.000 0.000 0.000", "Ge -1.511 1.511 1.511", "Ge -1.511 -1.511 -1.511", "Ge 1.511 -1.511 1.511", "Ge 1.511 1.511 -1.511", "Ge -0.015 -2.854 2.854", "Ge -0.015 2.854 -2.854", "Ge -2.854 -0.015 2.854", "Ge 2.854 2.854 0.015", "Ge 2.855 0.015 2.854", "Ge -2.854 2.854 -0.015", "Ge 0.015 2.854 2.854", "Ge 0.015 -2.854 -2.854", "Ge 2.854 -0.015 -2.854", "Ge 2.854 -2.854 -0.015", "Ge -2.854 0.015 -2.854", "Ge -2.854 -2.854 0.015"]}, "lattice_strain": {"method": "r²SCAN in VASP 6.6.1 (our patched build): the doped cell's stress, less the undoped cell's and corrected for the plane waves' cutoff and the forces left on its atoms, over the host's stiffness. This is the strain that would free the cell, to first order, averaged over the dopant's orientations. It includes the free carriers' own effect. The bands below are at the undoped lattice, and the gap's further change is the undoped host's under this strain, in r²SCAN.", "known_error": "Against measured lattices, for 17 dopants in Si, Ge, diamond, GaAs, GaSb and two oxides, the median error in the strain over the dopants' density was 0.25 Å³, or 9%, with every sign right, which passed our check. In those oxides, Nb's in SrTiO₃ was 1% too large, and Sn's in In₂O₃ 37% too small. It has no layered host. ", "mean_linear_strain_percent": 0.531, "linear_strain_over_the_dopants'_density_ang3": 3.88, "gap's_further_change_eV": -0.054}, "bands": {"method": "Each method is a self-consistent run in VASP 6.6.1 (our patched build) on the structure above, with a Gaussian smearing of 0.08 eV and no spin–orbit coupling. Our own script unfolds its orbitals by projecting them on the host's Bloch states. A doped cell's band edge is where most of the weight of the host's edge state has gone, so the dopant's own states may lie in the gap beyond it. Where the dopant splits degenerate states, an edge or valley is the mean of those that fold onto one k-point of the cell. Changes are from the same cell with no dopant, and an edge's own shift is against the mean potential at the cores of the host's atoms beyond the dopant's neighbours. A share on an atom is that of the weight within all the atoms' spheres. Carriers count as free where over half of their orbital (or 35%, if that gives a whole number of them) lies on the host's few states nearest the edge, or nearly all on its nearest dozen, and the edge itself holds some. Two filled orbitals that share one such state evenly count as one. The plane waves reach 330 eV, with the PAW files Ge_GW and Se_GW. Levels are from the doped cell's valence edge, and their ranges are over the k-points that were run. The dopant's own are the states with over a quarter of their weight on it, within the energies that were looked at. For these levels, an edge that isn't well defined is taken as the undoped cell's, aligned by the potential at the cores, or, in a cell with no free carriers or partly filled band, as its lowest empty level, if that is higher.", "known_error": "Which of a dopant's carriers are bound, and its own levels, weren't checked against measurements, and one dopant in a cell can't be a mixture of charge states. Mo on 6.25% of In₂O₃'s In sites has no free electrons here in HSE06, though measured Mo-doped films have 2 to 5×10²⁰ cm⁻³. In our tests on F in ZnO and Al in Si, a cutoff of 620 eV with finer grids moved the meta-GGAs' change of gap, Fermi level and mass by at most 1%. For Al in 54 atoms of Si, a finer k-mesh moved HSE06's by 3%, 1% and under 1%. The array's shape matters. For 147 dopants in two shapes of cell, scaled to one concentration, r²SCAN's change of gap differed by a median of 0.012 eV (28% of it), and for one in ten by over 0.04 eV, or more than its own size.", "HSE06, a screened hybrid": {"k_mesh": "2×2×2, shifted off Γ", "spin": "It was run without spin.", "outcome": "The dopant mixes so strongly with the host's conduction band that its electrons are neither clearly free nor clearly bound, so they are given no number, Fermi level or mass.", "undoped_gap_eV": 0.733, "conduction_edge": {"note": "It isn't well defined, since the dopant spreads its weight over levels that lie well apart.", "split_between": [{"shift_eV": -0.86, "weight_percent": 20}, {"shift_eV": -0.051, "weight_percent": 74}]}, "valence_edge": {"shift_eV": -0.192, "weight_kept_percent": 93, "on_the_dopant_percent": 3.3}, "gap_between_the_cell's_filled_and_empty_bands_at_the_k_points_run_eV": -0.196, "next_valleys": [{"band": "conduction", "at": "Γ", "from_the_edge_when_undoped_eV": -0.047, "change_eV": null}, {"band": "conduction", "at": "0.81 of the way from Γ to X", "from_the_edge_when_undoped_eV": 0.323, "change_eV": null}], "impurity_bands_in_the_gap": [{"range_at_its_few_k_points_eV": [0.07, 1.07], "on_the_dopant_percent": 10, "on_its_neighbours_percent": 38, "can_hold_electrons": 2}], "energies_looked_at_eV": [-1.1, 2.9], "notes": ["The cell's own gap is negative, as its filled and empty bands overlap.", "Its k-mesh is too coarse to give a wide band's mean level or filling, and may part one such band into several entries.", "In this method the undoped conduction band has another state 0.03 eV further into the gap than the edge that is followed, and so a narrower gap than is given."]}, "r²SCAN, a meta-GGA": {"k_mesh": "6×6×6, shifted off Γ", "spin": "It was started with a moment, and lost it.", "outcome": "The dopant mixes so strongly with the host's conduction band that its electrons are neither clearly free nor clearly bound, so they are given no number, Fermi level or mass.", "undoped_gap_eV": 0.448, "conduction_edge": {"note": "It isn't well defined, since the dopant spreads its weight over levels that lie well apart.", "split_between": [{"shift_eV": -0.75, "weight_percent": 21}, {"shift_eV": -0.054, "weight_percent": 74}]}, "valence_edge": {"shift_eV": -0.205, "weight_kept_percent": 92, "on_the_dopant_percent": 3.7}, "next_valleys": [{"band": "conduction", "at": "Γ", "from_the_edge_when_undoped_eV": -0.062, "change_eV": null}, {"band": "conduction", "at": "0.81 of the way from Γ to X", "from_the_edge_when_undoped_eV": 0.346, "change_eV": null}], "notes": ["In this method the undoped conduction band has another state 0.06 eV further into the gap than the edge that is followed, and so a narrower gap than is given."]}, "TASK, a meta-GGA made for band gaps": {"k_mesh": "6×6×6, shifted off Γ", "spin": "It was started with a moment, and lost it.", "outcome": "The dopant mixes so strongly with the host's conduction band that its electrons are neither clearly free nor clearly bound, so they are given no number, Fermi level or mass.", "undoped_gap_eV": 0.785, "conduction_edge": {"note": "It isn't well defined, since the dopant spreads its weight over levels that lie well apart.", "split_between": [{"shift_eV": -0.839, "weight_percent": 21}, {"shift_eV": -0.061, "weight_percent": 74}]}, "valence_edge": {"shift_eV": -0.215, "weight_kept_percent": 93, "on_the_dopant_percent": 3.6}, "gap_between_the_cell's_filled_and_empty_bands_at_the_k_points_run_eV": -0.246, "next_valleys": [{"band": "conduction", "at": "Γ", "from_the_edge_when_undoped_eV": -0.077, "change_eV": null}, {"band": "conduction", "at": "0.81 of the way from Γ to X", "from_the_edge_when_undoped_eV": 0.439, "change_eV": null}], "impurity_bands_in_the_gap": [{"mean_eV": 0.92, "range_eV": [0.16, 1.18], "filled_percent": 94, "on_the_dopant_percent": 12, "on_its_neighbours_percent": 42, "can_hold_electrons": 2}], "energies_looked_at_eV": [-1.2, 2.9], "notes": ["The cell's own gap is negative, as its filled and empty bands overlap.", "In this method the undoped conduction band has another state 0.08 eV further into the gap than the edge that is followed, and so a narrower gap than is given."]}, "LAK, a meta-GGA made for gaps and bonding": {"k_mesh": "6×6×6, shifted off Γ", "spin": "It was started with a moment, and lost it.", "outcome": "The dopant mixes so strongly with the host's conduction band that its electrons are neither clearly free nor clearly bound, so they are given no number, Fermi level or mass.", "undoped_gap_eV": 0.754, "conduction_edge": {"note": "It isn't well defined, since the dopant spreads its weight over levels that lie well apart.", "split_between": [{"shift_eV": -0.803, "weight_percent": 20}, {"shift_eV": -0.06, "weight_percent": 74}]}, "valence_edge": {"shift_eV": -0.194, "weight_kept_percent": 93, "on_the_dopant_percent": 3.4}, "gap_between_the_cell's_filled_and_empty_bands_at_the_k_points_run_eV": -0.204, "next_valleys": [{"band": "conduction", "at": "Γ", "from_the_edge_when_undoped_eV": 0.032, "change_eV": null}, {"band": "conduction", "at": "0.81 of the way from Γ to X", "from_the_edge_when_undoped_eV": 0.301, "change_eV": null}], "impurity_bands_in_the_gap": [{"mean_eV": 0.85, "range_eV": [0.14, 1.09], "filled_percent": 95, "on_the_dopant_percent": 12, "on_its_neighbours_percent": 42, "can_hold_electrons": 2}], "energies_looked_at_eV": [-1.1, 2.7], "notes": ["The cell's own gap is negative, as its filled and empty bands overlap."]}}, "run_times": ["PBEsol relaxation of a doped cell in VASP, 6 runs (64 atoms): 188 to 449 s each on 8 vCPUs (AMD EPYC, Intel Xeon).", "r²SCAN relaxation of a doped cell in VASP, 2 runs (64 atoms): 435 to 480 s each on 16 vCPUs (AMD EPYC).", "r²SCAN relaxation of a doped cell in VASP (64 atoms): 699 s on 32 vCPUs (AMD EPYC).", "r²SCAN relaxation of a doped cell in VASP, 2 runs (32 atoms): 255 to 284 s each on 8 vCPUs (AMD EPYC).", "r²SCAN bands of the doped cell in VASP, 2 runs (32 atoms): 355 to 358 s each on 16 vCPUs (AMD EPYC).", "r²SCAN stress of the doped cell in VASP (32 atoms): 313 s on 16 vCPUs (AMD EPYC).", "r²SCAN stress of the undoped cell in VASP (32 atoms): 370 s on 8 vCPUs (AMD EPYC).", "r²SCAN bands of the undoped cell in VASP (32 atoms): 208 s on 16 vCPUs (AMD EPYC).", "r²SCAN bands of the undoped cell with carriers in a uniform background in VASP (32 atoms): 362 s on 16 vCPUs (Intel Xeon).", "TASK bands of the doped cell in VASP (32 atoms): 602 s on 16 vCPUs (AMD EPYC).", "TASK bands of the undoped cell in VASP (32 atoms): 300 s on 16 vCPUs (AMD EPYC).", "TASK bands of the undoped cell with carriers in a uniform background in VASP (32 atoms): 271 s on 16 vCPUs (AMD EPYC).", "LAK bands of the doped cell in VASP (32 atoms): 598 s on 16 vCPUs (AMD EPYC).", "LAK bands of the undoped cell in VASP (32 atoms): 331 s on 16 vCPUs (Intel Xeon).", "LAK bands of the undoped cell with carriers in a uniform background in VASP (32 atoms): 271 s on 16 vCPUs (AMD EPYC).", "HSE06 bands of the doped cell in VASP (32 atoms): 588 s on 16 vCPUs (AMD EPYC).", "HSE06 bands of the undoped cell in VASP (32 atoms): 538 s on 16 vCPUs (Intel Xeon).", "HSE06 bands of the undoped cell with carriers in a uniform background in VASP (32 atoms): 745 s on 16 vCPUs (AMD EPYC)."]}